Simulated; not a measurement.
{"formula": "HfTi2Fe9", "space_group": "R-3m", "property": "magnetocrystalline anisotropy and orbital moments", "method": {"name": "r²SCAN with spin–orbit coupling, in the projected form, by second variation, summed by tetrahedra, without the spins' canting", "program": "dft", "known_error": "On 20 ferromagnetic metals in our tests, given their measured structures and orders, it had the measured easy direction for 16 and the anisotropy constant within a factor of two for 10, but another order can reverse its sign. r²SCAN has no unique form for spins that can tilt. On 60 random magnets with small cells, in the DFT code but with smearing, older PAW data and coarser k-meshes, the spin–orbit part in its multicollinear form, which we trust less, differed from the projected form's by a median of 21%, and had the other sign for 6."}, "notes": ["With so heavy an element, second variation can be a third off a self-consistent result.", "The anisotropy is for 0 K, and includes the dipolar energy. We haven't tested the orbital moments against measurements.", "An element's sites are numbered as they come in the structure.", "The remaining notes are on the crystal's structure and ground state.", "r²SCAN puts the magnetic metals Cr, Fe and Co too low in energy beside many of their compounds, so one that has been made can seem unstable, most of all where that element is among its competing phases.", "r²SCAN can give a metal moments that are too large, or that the real one lacks, and can choose the wrong order."], "structure": {"cell": {"a": 4.859, "c": 23.567}, "sites": [["Hf", "3a", 0, 0, 0], ["Ti", "6c", 0, 0, 0.1436], ["Fe", "3b", 0, 0, 0.5], ["Fe", "6c", 0, 0, 0.3331], ["Fe", "18h", 0.1653, 0.8347, 0.2484]], "relaxed_in": "r²SCAN", "starting_structure": "a calculated one from the Alexandria database"}, "values": {"anisotropy_constant_MJ_per_m3": -0.38, "anisotropy_energy_meV_per_magnetic_atom": -0.042, "easy_plane_at_right_angles_to": "c", "direction_is_clear_of_the_k_point_error": true, "field_that_turns_it_out_of_the_plane_T": 0.74, "spin_magnetisation_T": 1.28, "orbital_moments_μB": {"spins along c": {"Hf": -0.031, "Ti": -0.017, "Fe1": 0.035, "Fe2": 0.048, "Fe3": 0.043}, "spins along a": {"Hf": -0.035, "Ti": -0.024, "Fe1": 0.043, "Fe2": 0.039, "Fe3": 0.041}}}, "ground_state": {"method": "r²SCAN", "program": "dft", "energy_above_hull_meV_per_atom": 35, "magnetic_order": "ferrimagnetic"}, "notes_on_the_results": {"notes": ["Spin–orbit coupling is added to the collinear state by second variation. In r²SCAN the spin moments within atomic spheres are Hf −0.46, Ti −1.16, Fe1 2.39, Fe2 2.58, Fe3 2.54 μB. The magnetic atoms are taken to be those of Fe1, Fe2 and Fe3.", "The spins lie in the plane at right angles to c. Along c they cost 0.042 meV per magnetic atom more, so K = −0.375 MJ/m³, to within about 0.024 from the k-points and how they are summed.", "In meV per magnetic atom, the energy along a less that along c is made of −0.060 from spin–orbit coupling in second variation with smearing, +0.004 from removing the smearing and +0.015 from the dipolar fields between the atoms (without a sample's shape). Half the change in each element's spin–orbit energy is Hf +0.040, Ti −0.001, Fe −0.102. That splits what two elements cause together equally between them, and would add up to the first part if second order were exact.", "Orbital moments are means over a site's atoms, projected on orthogonalised (Löwdin) atomic orbitals, in second variation, and positive where parallel to the atom's spin.", "As a magnet it has no easy axis, and so no magnetic hardness.", "The dipolar part is summed over the spin density of the run without spin–orbit coupling. It leaves out each atom's field on itself, taking an atom to be all the points that lie nearest to it.", "In its projected form, r²SCAN sees the spin density only along the direction that is being tested, so a tilt of the spins away from that direction has no exchange field. Symmetry lets the spins cant when they lie along some of these directions. The projected form leaves out the energy of that canting, which can exceed the whole anisotropy, and reverse its sign.", "The finest k-mesh has 2,048 points. The directions' energies are summed on it by tetrahedra, which have no smearing but converge more slowly with the k-mesh. The density, the spin and orbital moments and the elements' shares have a Gaussian smearing of 0.1 eV. The PAW data and the cutoff, of 561 eV, are the defaults of the DFT code."]}, "run_times": {"this_property": ["r²SCAN single point (12 atoms, 256 k-points, spin-polarised): 59 s on 4 vCPUs (Intel Xeon).", "NumPy and SciPy, dipolar sum over the spin density: 11 s on 4 vCPUs (Intel Xeon).", "r²SCAN single point with force-theorem magnetic anisotropy, continued from the converged state (12 atoms, 256 k-points, 2,048-point k-mesh for the non-self-consistent bands, spin-polarised): 10 min on 4 vCPUs (Intel Xeon).", "Together these used 45 vCPU-minutes."]}}